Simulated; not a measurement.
{"formula": "LaS", "space_group": "Fm-3m", "property": "a first look at the phonon spectrum and its stability", "method": {"name": "harmonic phonons in a learned potential, starting from the crystal as relaxed in r²SCAN+rVV10", "program": "the learned potential PET-MAD", "settings": {"potential": "PET-MAD"}, "run_in": "PET-MAD", "by_quantity": ["standard entropy: PET-MAD, harmonic, on a structure that the potential relaxed and DFT didn't, at 298 K", "heat capacity: PET-MAD, harmonic, at constant volume, on a structure that the potential relaxed and DFT didn't, at 298 K", "highest phonon at Γ without LO–TO splitting: PET-MAD, harmonic, on a structure that the potential relaxed and DFT didn't"], "in_general": "The potential, and not DFT, relaxes the crystal. Force constants come from moving each atom in a supercell. A potential has no electric fields or spins, so the LO–TO splitting is missing. In PET-MAD, 14 of 217 non-magnetic crystals known at room temperature have imaginary modes, and nine in ten of the stable ones' entropies lie within 8% of measured ones (CRC Handbook; Robie and Hemingway, 1995). The potential gives the forces, and no DFT is run. Our own scripts relax the crystal, and find the force constants and frequencies at the calculated wavevectors. phonopy interpolates, and the scripts sum over its modes."}, "notes": ["Dispersion: every mode's frequency in cm⁻¹ along three lines from Γ, in the reciprocal axes of the conventional cell, up to the wave that doubles the primitive cell. A point with * is interpolated."], "values": {"has_no_imaginary_phonon_by_a_learned_potential": true, "lowest_optical_phonon_at_Γ_(negative_if_imaginary)_by_a_learned_potential_in_cm⁻¹": 236, "highest_phonon_at_Γ_without_the_LO_shift_by_a_learned_potential_in_cm⁻¹": 236, "lowest_phonon_among_the_waves_that_double_the_cell_(negative_if_imaginary)_by_a_learned_potential_in_cm⁻¹": 89, "most_imaginary_phonon_(negative_or_0_if_there_is_none)_by_a_learned_potential_in_cm⁻¹": 0, "top_of_the_phonon_spectrum_by_a_learned_potential_in_cm⁻¹": 257, "mean_phonon_frequency_by_a_learned_potential_in_cm⁻¹": 167, "ratio_of_the_lowest_phonon_gap's_upper_edge_to_its_lower_(1_if_there_is_no_gap)_by_a_learned_potential": 1.97, "zero-point_energy_by_a_learned_potential_in_meV_per_atom": 31.1, "vibrational_entropy_at_298_K_by_a_learned_potential_in_J/(K·mol_of_atoms)": 33.9, "harmonic_heat_capacity_at_298_K_by_a_learned_potential_in_J/(K·mol_of_atoms)": 23.4}, "structure": {"cell": {"a": 5.866}, "sites": [["La", "4a", 0, 0, 0], ["S", "4b", 0.5, 0.5, 0.5]], "relaxed_in": "r²SCAN+rVV10", "starting_structure": "a measured one from the Crystallography Open Database"}, "notes_on_the_results": {"notes": ["Harmonic phonons in the learned potential PET-MAD, which learned r²SCAN, from moving each atom in a supercell at least 20 Å across. The potential itself relaxed the crystal, to 25.60 Å³ per atom, and every value here is for that structure, which DFT didn't relax.", "Stability: no mode is imaginary at the wavevectors that were calculated, and the interpolation finds none between them, though it can miss a weak instability to a uniform strain.", "At Γ the optical modes are at 236 (×3) cm⁻¹. The whole spectrum's top is 257 cm⁻¹.", "On the zone's boundary, where a wave doubles the cell, the lowest mode at each point is 89 cm⁻¹ at X and 102 cm⁻¹ at L. The softest has 86% of its kinetic energy on La and 14% on S, and moves the atoms mostly across the wavevector. La moves furthest.", "Branches, with each element's share of their kinetic energy: 3 from 0 to 119 cm⁻¹ (93% La); 3 from 233 to 257 cm⁻¹ (93% S). The gap between them is 114 cm⁻¹ wide, and the frequency of its upper edge is 1.97 times that of its lower edge.", "The mean frequency is 167 cm⁻¹. By element it is 106 for La and 228 for S. At 298 K the root-mean-square displacement along one axis is 0.080 Å for La and 0.084 Å for S.", "The zero-point energy is 31.1 meV per atom, and the vibrational free energy, with it, is −23 meV per atom at 298 K, −158 at 600 K and −397 at 1000 K. At 298 K the entropy is 33.9 and the heat capacity at constant volume 23.4 J/(K·mol of atoms), which is 94% of 3R. These leave out anharmonicity, thermal expansion and any part of the electrons or spins.", "Along (ζ, 0, 0), ζ = 0: 0 (×3), 236 (×3); ζ = 1/4*: 34 (×2), 76, 236 (×2), 237; ζ = 1/2: 61 (×2), 108, 235 (×2), 239; ζ = 3/4*: 81 (×2), 111, 236 (×2), 242; ζ = 1: 89 (×2), 113, 237 (×3).", "Along (ζ, ζ, 0), ζ = 0: as above; ζ = 1/4: 45, 67, 92, 235, 235, 238; ζ = 1/2: 82, 99, 114, 234, 236, 247; ζ = 3/4: 99, 105, 108, 235, 237, 243; ζ = 1: 89 (×2), 113, 237 (×3).", "Along (ζ, ζ, ζ), ζ = 0: as above; ζ = 1/8*: 40 (×2), 58, 235 (×2), 237; ζ = 1/4*: 73 (×2), 102, 235 (×2), 236; ζ = 3/8*: 94 (×2), 117, 235 (×2), 246; ζ = 1/2: 102 (×2), 119, 235 (×2), 257."]}, "run_times": {"this_calculation": ["The learned potential PET-MAD, relaxation, and finite-displacement phonons in a supercell (256 atoms, 12 displacements): 20 s on 4 vCPUs (AMD EPYC).", "phonopy, phonon spectrum and thermal properties from given force constants (2 atoms): 2 s on 4 vCPUs (Intel Xeon).", "phonopy, phonon dispersion from given force constants (2 atoms): 1 s on 4 vCPUs (Intel Xeon).", "Together these used 92 vCPU-seconds."]}}